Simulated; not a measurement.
{"material": "amorphous Ti₀.₈Hf₀.₂O₂ on InP", "family": "amorphous insulators on silicon, germanium and other cubic channels", "design": {"channel": "InP", "host": "Ti", "guest": "Hf", "share": 0.2, "nitrogen": 0}, "what": "one periodic stack of amorphous Ti₀.₈Hf₀.₂O₂ and InP(001), with two interfaces", "formula": "Hf10In48Ti40O112P40", "method": "A stack is periodic, with two abrupt interfaces on InP(001), and has no native oxide, interlayer, hydrogen or fixed charge. Both of the channel's faces end in In. The insulator has just enough extra anions to take the electrons of the faces' cut bonds. The insulator was melted and quenched between the faces by the learned potential PET-MAD, with every mass set to 25 u, under restraints that keep the channel whole, its back bonds free of anions, the anions apart and the film unpolarised. Then r²SCAN relaxed it for up to about eight steps at one k-point, with the channel's inner planes held, and lined up the two sides by the potentials at their atoms. The insulator's edges are medians over 6 cells of the glass alone, which PET-MAD quenched and r²SCAN relaxed. They are from PBE0 with 1/ε∞ of exact exchange, in one snapshot of PET-MAD's zero-point and 300 K vibrations. The channel's edges are HSE06's at r²SCAN's lattice, with the valence edge raised as spin–orbit coupling raises r²SCAN's. The code is our DFT code, but for the channel's lattice and spin–orbit shift and the glass's ε∞, which are VASP's.", "check_against_measurements": {"summary": "This method failed its check, against internal photoemission from one group on 12 channels and photoemission from seven groups on silicon. Between channels, a change in the insulator's conduction edge over the channel's valence edge was 0.68 eV off (root mean square), where 0.5 was allowed and predicting no change gives 0.70. A change of insulator was 0.69 eV off for electrons, against 0.64, and 0.87 for holes, against 0.92. Without silica, both were about twice as far off as predicting no change. Against internal photoemission, the conduction edges of insulators other than silica lay 0.5 eV too low on silicon, on average, and 0.5 eV too high on germanium. Barriers for holes were 0.7 eV too high on average, and Al₂O₃'s and HfO₂'s on silicon 0.9 to 2.3 eV too high. Nine of the alloy channels weren't compared, SiGe among them. The channel's gap, which the barrier for electrons subtracts, is unchecked, as are the density, the permittivity and the bonds.", "properties": {}}, "caveats": ["The potential feels no long-range field, and it sets where the ions near the interface end up, and so the interface's dipole. Melting eight pairs again in r²SCAN moved their mean barriers by up to 0.7 eV, and the standard errors leave that out.", "A stack has a gap if r²SCAN gives it over 0.3 eV at its one k-point. The others are averaged in, and the mean is unsound if they are the majority.", "By our own rule, a cell is partly crystallised if its cations' strongest Bragg peak is over half a perfect crystal's. Glassy ones have 0.15 to 0.4 of it, and some lie between.", "The hybrid's gaps of these glasses can miss those of real films by about 2 eV either way. Silica's is 9.9 eV against a measured 8.9 (Afanas'ev and Stesmans, 2000)."], "this_stack": {"electron_barrier_ev": 1.338, "hole_barrier_ev": 2.139, "r2scan_gap_at_one_k_point_ev": 1.491}, "mean_of_all_stacks": {"electron_barrier_ev": 1.375, "hole_barrier_ev": 2.102, "percent_with_a_gap": 100.0}, "partly_crystallised": false, "strongest_bragg_peak_of_the_cations": 0.279, "mean_atom_of_the_channel_faces": {"bonds_to_insulator_anions": 2.562, "bonds_to_insulator_cations": 0.312, "bonds_along_the_face": 0.0, "share_with_under_four_bonds": 0.0}, "largest_force_left_ev_angstrom": 0.065, "quench_ps": 13.8, "structure_from_learned_potential": {"lattice_angstrom": [[11.81, 0.0, 0.0], [0.0, 11.81, 0.0], [0.0, 0.0, 33.385]], "sites_fractional": [["In", 0.9947, 0.0086, 0.444], ["In", 0.2538, 0.239, 0.4358], ["In", 0.0089, 0.4913, 0.4414], ["In", 0.2448, 0.7482, 0.4357], ["In", 0.4962, 0.9951, 0.4425], ["In", 0.7085, 0.2215, 0.4408], ["In", 0.4809, 0.4834, 0.4364], ["In", 0.7516, 0.7631, 0.452], ["P", 0.1279, 0.3697, 0.3952], ["P", 0.377, 0.1122, 0.3938], ["P", 0.1144, 0.8776, 0.3983], ["P", 0.3697, 0.6212, 0.3942], ["P", 0.6229, 0.373, 0.3953], ["P", 0.8634, 0.1242, 0.3986], ["P", 0.6289, 0.8713, 0.3995], ["P", 0.8718, 0.6236, 0.4036], ["In", 0.9939, 0.2466, 0.354], ["In", 0.2436, 0.9938, 0.3527], ["In", 0.9943, 0.7441, 0.3553], ["In", 0.2459, 0.4963, 0.3513], ["In", 0.4978, 0.247, 0.3523], ["In", 0.7474, 0.9968, 0.3532], ["In", 0.5014, 0.751, 0.3539], ["In", 0.7529, 0.5022, 0.3547], ["P", 0.125, 0.125, 0.3095], ["P", 0.375, 0.375, 0.3095], ["P", 0.125, 0.625, 0.3095], ["P", 0.375, 0.875, 0.3095], ["P", 0.625, 0.125, 0.3095], ["P", 0.875, 0.375, 0.3095], ["P", 0.625, 0.625, 0.3095], ["P", 0.875, 0.875, 0.3095], ["In", 0.0, 0.0, 0.2653], ["In", 0.25, 0.25, 0.2653], ["In", 0.0, 0.5, 0.2653], ["In", 0.25, 0.75, 0.2653], ["In", 0.5, 0.0, 0.2653], ["In", 0.75, 0.25, 0.2653], ["In", 0.5, 0.5, 0.2653], ["In", 0.75, 0.75, 0.2653], ["P", 0.125, 0.375, 0.2211], ["P", 0.375, 0.125, 0.2211], ["P", 0.125, 0.875, 0.2211], ["P", 0.375, 0.625, 0.2211], ["P", 0.625, 0.375, 0.2211], ["P", 0.875, 0.125, 0.2211], ["P", 0.625, 0.875, 0.2211], ["P", 0.875, 0.625, 0.2211], ["In", 0.0, 0.25, 0.1769], ["In", 0.25, 0.0, 0.1769], ["In", 0.0, 0.75, 0.1769], ["In", 0.25, 0.5, 0.1769], ["In", 0.5, 0.25, 0.1769], ["In", 0.75, 0.0, 0.1769], ["In", 0.5, 0.75, 0.1769], ["In", 0.75, 0.5, 0.1769], ["P", 0.125, 0.125, 0.1327], ["P", 0.375, 0.375, 0.1327], ["P", 0.125, 0.625, 0.1327], ["P", 0.375, 0.875, 0.1327], ["P", 0.625, 0.125, 0.1327], ["P", 0.875, 0.375, 0.1327], ["P", 0.625, 0.625, 0.1327], ["P", 0.875, 0.875, 0.1327], ["In", 0.0052, 0.9998, 0.0864], ["In", 0.2538, 0.2448, 0.0866], ["In", 0.0006, 0.5005, 0.0889], ["In", 0.2473, 0.7533, 0.0886], ["In", 0.5068, 0.9964, 0.0864], ["In", 0.753, 0.2451, 0.0874], ["In", 0.5032, 0.4976, 0.0871], ["In", 0.7532, 0.746, 0.0892], ["P", 0.1247, 0.3763, 0.0454], ["P", 0.3823, 0.1217, 0.0414], ["P", 0.1407, 0.8831, 0.0406], ["P", 0.3749, 0.6298, 0.0454], ["P", 0.6304, 0.3713, 0.0423], ["P", 0.8773, 0.1213, 0.0419], ["P", 0.6464, 0.877, 0.0445], ["P", 0.8786, 0.625, 0.0439], ["In", 0.9939, 0.2613, 0.0006], ["In", 0.2914, 0.9848, 0.9919], ["In", 0.0051, 0.7566, 0.0027], ["In", 0.2656, 0.486, 0.0047], ["In", 0.521, 0.2333, 0.9959], ["In", 0.7787, 0.9871, 0.9911], ["In", 0.5066, 0.7592, 0.0064], ["In", 0.7697, 0.4844, 0.0007], ["Hf", 0.4593, 0.2682, 0.5037], ["O", 0.254, 0.8819, 0.8557], ["Ti", 0.0449, 0.5171, 0.7186], ["Ti", 0.579, 0.3309, 0.673], ["O", 0.7563, 0.5343, 0.9377], ["Hf", 0.0729, 0.0715, 0.9203], ["O", 0.3676, 0.6704, 0.5324], ["O", 0.1289, 0.4805, 0.7601], ["Ti", 0.6035, 0.5551, 0.5147], ["Ti", 0.426, 0.0978, 0.6621], ["O", 0.6295, 0.7135, 0.8893], ["Ti", 0.801, 0.6552, 0.7386], ["Ti", 0.5208, 0.7788, 0.8491], ["O", 0.8712, 0.2821, 0.5591], ["Hf", 0.804, 0.1443, 0.894], ["O", 0.7648, 0.3845, 0.791], ["O", 0.7336, 0.1414, 0.76], ["O", 0.9849, 0.1734, 0.8798], ["O", 0.5125, 0.5166, 0.569], ["O", 0.2101, 0.5024, 0.5295], ["Ti", 0.6098, 0.5908, 0.9205], ["O", 0.8873, 0.377, 0.9716], ["O", 0.4751, 0.8994, 0.8855], ["O", 0.1351, 0.5041, 0.6744], ["Ti", 0.82, 0.6264, 0.5401], ["O", 0.6191, 0.4288, 0.6255], ["Hf", 0.7726, 0.6421, 0.8446], ["O", 0.283, 0.5545, 0.6049], ["Ti", 0.1119, 0.6147, 0.5191], ["Hf", 0.4077, 0.9256, 0.7542], ["O", 0.3485, 0.5437, 0.7509], ["O", 0.1421, 0.1085, 0.4565], ["O", 0.9533, 0.9066, 0.5745], ["O", 0.3651, 0.3034, 0.8943], ["O", 0.4096, 0.1009, 0.7609], ["O", 0.9996, 0.0926, 0.801], ["O", 0.1332, 0.7448, 0.5455], ["O", 0.4548, 0.7708, 0.7265], ["O", 0.7998, 0.6449, 0.5985], ["O", 0.3831, 0.8439, 0.4654], ["Ti", 0.3947, 0.2242, 0.8048], ["Hf", 0.8621, 0.88, 0.9082], ["O", 0.4238, 0.1296, 0.8469], ["Ti", 0.9601, 0.2441, 0.5145], ["O", 0.472, 0.2693, 0.6318], ["O", 0.2917, 0.7961, 0.7723], ["O", 0.6337, 0.1151, 0.8979], ["O", 0.7417, 0.6113, 0.4903], ["O", 0.0624, 0.9628, 0.5117], ["Ti", 0.5105, 0.3534, 0.5893], ["O", 0.1228, 0.2317, 0.7375], ["Ti", 0.7886, 0.3896, 0.7372], ["Ti", 0.6401, 0.5865, 0.6032], ["Ti", 0.7389, 0.3293, 0.5393], ["O", 0.7317, 0.4839, 0.5507], ["Ti", 0.1691, 0.3342, 0.7746], ["O", 0.7897, 0.3152, 0.9005], ["O", 0.6207, 0.0859, 0.9804], ["O", 0.5937, 0.2655, 0.5537], ["O", 0.5494, 0.168, 0.6911], ["O", 0.4978, 0.4145, 0.7047], ["O", 0.5863, 0.6717, 0.6414], ["O", 0.4813, 0.5103, 0.9032], ["O", 0.0976, 0.1698, 0.9654], ["O", 0.0354, 0.8855, 0.7175], ["O", 0.7128, 0.3098, 0.699], ["O", 0.0744, 0.8269, 0.8042], ["Ti", 0.1872, 0.0882, 0.51], ["Hf", 0.3293, 0.0138, 0.8843], ["Ti", 0.0847, 0.1762, 0.8354], ["O", 0.5465, 0.5013, 0.7874], ["Ti", 0.5884, 0.1397, 0.7455], ["Ti", 0.1422, 0.8502, 0.7572], ["O", 0.6562, 0.7507, 0.8173], ["O", 0.616, 0.8221, 0.4914], ["O", 0.488, 0.8837, 0.546], ["O", 0.7363, 0.9856, 0.5329], ["O", 0.5295, 0.2664, 0.7726], ["Hf", 0.8346, 0.0703, 0.804], ["O", 0.5604, 0.1527, 0.4694], ["O", 0.3199, 0.3059, 0.7507], ["O", 0.0328, 0.9088, 0.8928], ["O", 0.5685, 0.6381, 0.9681], ["Ti", 0.4455, 0.4202, 0.7582], ["O", 0.8686, 0.7381, 0.8778], ["O", 0.8918, 0.0552, 0.9365], ["Ti", 0.8403, 0.8079, 0.6024], ["O", 0.5806, 0.978, 0.7456], ["O", 0.6979, 0.7652, 0.7305], ["O", 0.2361, 0.1856, 0.8012], ["O", 0.8182, 0.7846, 0.5392], ["O", 0.703, 0.8663, 0.6015], ["O", 0.112, 0.7218, 0.6411], ["Ti", 0.7359, 0.3647, 0.8443], ["Ti", 0.2522, 0.1455, 0.7377], ["O", 0.0006, 0.3576, 0.4816], ["O", 0.8493, 0.4849, 0.8614], ["O", 0.7815, 0.296, 0.4902], ["O", 0.5406, 0.3069, 0.9379], ["O", 0.8775, 0.8829, 0.4705], ["O", 0.2322, 0.9851, 0.7461], ["Ti", 0.2147, 0.614, 0.6493], ["O", 0.9611, 0.5823, 0.5265], ["Ti", 0.1333, 0.5794, 0.9226], ["O", 0.7351, 0.5272, 0.7226], ["Ti", 0.0188, 0.7707, 0.6835], ["Hf", 0.4713, 0.7809, 0.6651], ["O", 0.4001, 0.8137, 0.6144], ["O", 0.0778, 0.3214, 0.8188], ["O", 0.1015, 0.6534, 0.9671], ["Ti", 0.6538, 0.8549, 0.773], ["O", 0.4373, 0.9515, 0.6834], ["Ti", 0.342, 0.5314, 0.5568], ["O", 0.2589, 0.9655, 0.5371], ["O", 0.2626, 0.5013, 0.9401], ["O", 0.5802, 0.3199, 0.8541], ["Ti", 0.5124, 0.2217, 0.8923], ["Ti", 0.4974, 0.4938, 0.8393], ["O", 0.8983, 0.8503, 0.968], ["Ti", 0.8865, 0.9524, 0.5209], ["O", 0.1258, 0.6316, 0.4643], ["O", 0.2002, 0.9166, 0.6041], ["O", 0.1851, 0.1071, 0.8733], ["O", 0.9001, 0.8132, 0.6519], ["O", 0.7823, 0.9214, 0.7832], ["O", 0.9074, 0.101, 0.4964], ["O", 0.5138, 0.6261, 0.4777], ["O", 0.4422, 0.8949, 0.9729], ["O", 0.4953, 0.8735, 0.8029], ["O", 0.3872, 0.3852, 0.8163], ["O", 0.3795, 0.3525, 0.4591], ["Ti", 0.3966, 0.4014, 0.9314], ["O", 0.8392, 0.6403, 0.7893], ["O", 0.3834, 0.3635, 0.9862], ["Ti", 0.12, 0.8175, 0.8582], ["O", 0.8212, 0.9965, 0.8611], ["O", 0.3425, 0.6688, 0.6759], ["O", 0.9361, 0.4107, 0.7214], ["O", 0.0979, 0.1897, 0.5344], ["O", 0.7078, 0.9093, 0.9349], ["O", 0.16, 0.7086, 0.7221], ["O", 0.651, 0.5167, 0.856], ["O", 0.4081, 0.056, 0.609], ["O", 0.9444, 0.6492, 0.7105], ["O", 0.4291, 0.0981, 0.9252], ["Ti", 0.4615, 0.7716, 0.5052], ["Hf", 0.5553, 0.9836, 0.936], ["Ti", 0.1141, 0.8906, 0.5608], ["O", 0.023, 0.4767, 0.9146], ["O", 0.3887, 0.3597, 0.5521], ["Ti", 0.3193, 0.681, 0.7351], ["O", 0.5699, 0.4123, 0.4941], ["O", 0.1402, 0.6776, 0.8802], ["O", 0.7842, 0.2066, 0.8363], ["O", 0.3255, 0.164, 0.498], ["Ti", 0.3494, 0.9334, 0.5855], ["O", 0.2264, 0.9859, 0.935], ["Ti", 0.651, 0.864, 0.5469], ["O", 0.6239, 0.6816, 0.5538], ["O", 0.4475, 0.6471, 0.8411], ["O", 0.2982, 0.1441, 0.6849], ["Ti", 0.8729, 0.4406, 0.9159]]}, "structure_after_r2scan": {"lattice_angstrom": [[11.81, 0.0, 0.0], [0.0, 11.81, 0.0], [0.0, 0.0, 33.385]], "sites_fractional": [["In", 0.994, 0.0098, 0.4451], ["In", 0.2529, 0.2458, 0.4369], ["In", 0.0075, 0.4992, 0.4425], ["In", 0.2424, 0.7509, 0.4366], ["In", 0.4951, 0.9968, 0.4454], ["In", 0.7067, 0.2238, 0.4428], ["In", 0.4803, 0.4886, 0.4374], ["In", 0.7419, 0.7709, 0.4526], ["P", 0.1251, 0.3748, 0.3965], ["P", 0.3761, 0.1151, 0.3962], ["P", 0.1132, 0.8796, 0.3988], ["P", 0.3673, 0.6242, 0.3951], ["P", 0.6221, 0.3755, 0.3969], ["P", 0.8617, 0.1265, 0.4002], ["P", 0.6239, 0.8764, 0.3997], ["P", 0.8681, 0.6289, 0.4051], ["In", 0.994, 0.2475, 0.3546], ["In", 0.2453, 0.9957, 0.3534], ["In", 0.9937, 0.7441, 0.3556], ["In", 0.2462, 0.4969, 0.3515], ["In", 0.4987, 0.2478, 0.3531], ["In", 0.7486, 0.9985, 0.3535], ["In", 0.5005, 0.7511, 0.3539], ["In", 0.7539, 0.503, 0.3553], ["P", 0.125, 0.125, 0.3095], ["P", 0.375, 0.375, 0.3095], ["P", 0.125, 0.625, 0.3095], ["P", 0.375, 0.875, 0.3095], ["P", 0.625, 0.125, 0.3095], ["P", 0.875, 0.375, 0.3095], ["P", 0.625, 0.625, 0.3095], ["P", 0.875, 0.875, 0.3095], ["In", 0.0, 0.0, 0.2653], ["In", 0.25, 0.25, 0.2653], ["In", 0.0, 0.5, 0.2653], ["In", 0.25, 0.75, 0.2653], ["In", 0.5, 0.0, 0.2653], ["In", 0.75, 0.25, 0.2653], ["In", 0.5, 0.5, 0.2653], ["In", 0.75, 0.75, 0.2653], ["P", 0.125, 0.375, 0.2211], ["P", 0.375, 0.125, 0.2211], ["P", 0.125, 0.875, 0.2211], ["P", 0.375, 0.625, 0.2211], ["P", 0.625, 0.375, 0.2211], ["P", 0.875, 0.125, 0.2211], ["P", 0.625, 0.875, 0.2211], ["P", 0.875, 0.625, 0.2211], ["In", 0.0, 0.25, 0.1769], ["In", 0.25, 0.0, 0.1769], ["In", 0.0, 0.75, 0.1769], ["In", 0.25, 0.5, 0.1769], ["In", 0.5, 0.25, 0.1769], ["In", 0.75, 0.0, 0.1769], ["In", 0.5, 0.75, 0.1769], ["In", 0.75, 0.5, 0.1769], ["P", 0.125, 0.125, 0.1327], ["P", 0.375, 0.375, 0.1327], ["P", 0.125, 0.625, 0.1327], ["P", 0.375, 0.875, 0.1327], ["P", 0.625, 0.125, 0.1327], ["P", 0.875, 0.375, 0.1327], ["P", 0.625, 0.625, 0.1327], ["P", 0.875, 0.875, 0.1327], ["In", 0.0041, 0.0015, 0.0866], ["In", 0.2523, 0.2456, 0.0868], ["In", 0.9974, 0.5028, 0.0893], ["In", 0.2468, 0.754, 0.0886], ["In", 0.506, 0.9962, 0.0864], ["In", 0.7512, 0.2477, 0.0878], ["In", 0.5017, 0.498, 0.0871], ["In", 0.7523, 0.7476, 0.0896], ["P", 0.1212, 0.3776, 0.0466], ["P", 0.3802, 0.1215, 0.0424], ["P", 0.1389, 0.8844, 0.041], ["P", 0.375, 0.6316, 0.0452], ["P", 0.6299, 0.3737, 0.0431], ["P", 0.8757, 0.1246, 0.0429], ["P", 0.6454, 0.8775, 0.0446], ["P", 0.8749, 0.6262, 0.0444], ["In", 0.9844, 0.2711, 0.002], ["In", 0.2929, 0.9809, 0.9935], ["In", 0.0007, 0.7581, 0.0043], ["In", 0.2584, 0.4906, 0.0065], ["In", 0.5184, 0.2354, 0.9987], ["In", 0.7758, 0.9913, 0.9928], ["In", 0.5141, 0.7514, 0.0057], ["In", 0.749, 0.5049, 0.9996], ["Hf", 0.4567, 0.2744, 0.5054], ["O", 0.2501, 0.8927, 0.8579], ["Ti", 0.0531, 0.5454, 0.7242], ["Ti", 0.5869, 0.3347, 0.6753], ["O", 0.7654, 0.5495, 0.9355], ["Hf", 0.069, 0.0807, 0.9225], ["O", 0.3562, 0.6721, 0.5334], ["O", 0.1358, 0.4896, 0.7635], ["Ti", 0.5956, 0.5651, 0.5164], ["Ti", 0.4277, 0.1072, 0.6633], ["O", 0.5921, 0.7292, 0.9017], ["Ti", 0.7959, 0.6629, 0.7382], ["Ti", 0.5112, 0.7825, 0.8537], ["O", 0.8642, 0.2966, 0.5603], ["Hf", 0.8003, 0.1505, 0.8966], ["O", 0.7589, 0.3923, 0.792], ["O", 0.7269, 0.1437, 0.7633], ["O", 0.9801, 0.1811, 0.8817], ["O", 0.5061, 0.5237, 0.5711], ["O", 0.1949, 0.5092, 0.5347], ["Ti", 0.6088, 0.5938, 0.9217], ["O", 0.8781, 0.3896, 0.9738], ["O", 0.4674, 0.9126, 0.8865], ["O", 0.1345, 0.5139, 0.6789], ["Ti", 0.8119, 0.6386, 0.5414], ["O", 0.6135, 0.4388, 0.6276], ["Hf", 0.7815, 0.6393, 0.8433], ["O", 0.2831, 0.5559, 0.6075], ["Ti", 0.1048, 0.6259, 0.5214], ["Hf", 0.4037, 0.9285, 0.7566], ["O", 0.3563, 0.5505, 0.7535], ["O", 0.1365, 0.1179, 0.4576], ["O", 0.9397, 0.9214, 0.5739], ["O", 0.3621, 0.3073, 0.8985], ["O", 0.4055, 0.1045, 0.7643], ["O", 0.995, 0.0958, 0.8034], ["O", 0.125, 0.7558, 0.5487], ["O", 0.445, 0.7773, 0.727], ["O", 0.7876, 0.6602, 0.5999], ["O", 0.3742, 0.8486, 0.4677], ["Ti", 0.3895, 0.2311, 0.8069], ["Hf", 0.8593, 0.8841, 0.9099], ["O", 0.42, 0.1408, 0.8498], ["Ti", 0.9522, 0.2559, 0.5158], ["O", 0.4773, 0.2704, 0.6344], ["O", 0.286, 0.8005, 0.7745], ["O", 0.6299, 0.1216, 0.8999], ["O", 0.7336, 0.6237, 0.492], ["O", 0.0519, 0.9707, 0.5106], ["Ti", 0.5075, 0.36, 0.592], ["O", 0.1211, 0.2351, 0.7379], ["Ti", 0.7902, 0.404, 0.7387], ["Ti", 0.629, 0.5973, 0.6041], ["Ti", 0.7331, 0.3427, 0.5397], ["O", 0.7252, 0.4975, 0.5528], ["Ti", 0.1633, 0.3388, 0.7751], ["O", 0.7856, 0.3212, 0.9031], ["O", 0.6168, 0.0878, 0.9824], ["O", 0.5922, 0.2749, 0.5562], ["O", 0.553, 0.1733, 0.6943], ["O", 0.5067, 0.4133, 0.7089], ["O", 0.5726, 0.6825, 0.6422], ["O", 0.4782, 0.5152, 0.9074], ["O", 0.0902, 0.1818, 0.9665], ["O", 0.0368, 0.8921, 0.7184], ["O", 0.7243, 0.3189, 0.6987], ["O", 0.0684, 0.8338, 0.8066], ["Ti", 0.1799, 0.0994, 0.5107], ["Hf", 0.325, 0.0254, 0.8868], ["Ti", 0.0793, 0.1826, 0.8372], ["O", 0.5481, 0.5053, 0.7921], ["Ti", 0.5827, 0.1409, 0.7487], ["Ti", 0.1367, 0.8528, 0.7597], ["O", 0.653, 0.7556, 0.8263], ["O", 0.6039, 0.8344, 0.4924], ["O", 0.4747, 0.8901, 0.5482], ["O", 0.7229, 0.9989, 0.5341], ["O", 0.5261, 0.2699, 0.7763], ["Hf", 0.8306, 0.0743, 0.8067], ["O", 0.5576, 0.1571, 0.4726], ["O", 0.3175, 0.3141, 0.7545], ["O", 0.0294, 0.9155, 0.8952], ["O", 0.5947, 0.6135, 0.9771], ["Ti", 0.4495, 0.424, 0.7617], ["O", 0.8584, 0.7412, 0.8796], ["O", 0.8886, 0.0621, 0.939], ["Ti", 0.8254, 0.823, 0.6022], ["O", 0.5761, 0.9792, 0.7506], ["O", 0.6877, 0.7692, 0.7359], ["O", 0.2304, 0.191, 0.8026], ["O", 0.803, 0.7964, 0.5407], ["O", 0.6881, 0.8796, 0.6025], ["O", 0.1054, 0.7295, 0.6436], ["Ti", 0.7364, 0.3685, 0.8461], ["Ti", 0.2498, 0.1481, 0.7401], ["O", 0.9972, 0.3696, 0.4845], ["O", 0.8496, 0.4838, 0.8609], ["O", 0.7784, 0.3081, 0.4909], ["O", 0.5388, 0.3125, 0.9411], ["O", 0.8641, 0.8943, 0.4715], ["O", 0.2293, 0.9891, 0.748], ["Ti", 0.2075, 0.6191, 0.6499], ["O", 0.9535, 0.5961, 0.5287], ["Ti", 0.1324, 0.5853, 0.9247], ["O", 0.7246, 0.5364, 0.7242], ["Ti", 0.0058, 0.7866, 0.6819], ["Hf", 0.4571, 0.7906, 0.6657], ["O", 0.3755, 0.8216, 0.6167], ["O", 0.0717, 0.3266, 0.8193], ["O", 0.1017, 0.6524, 0.9706], ["Ti", 0.6476, 0.8558, 0.7791], ["O", 0.439, 0.9606, 0.6846], ["Ti", 0.3334, 0.5324, 0.5582], ["O", 0.247, 0.974, 0.5381], ["O", 0.2612, 0.5068, 0.9422], ["O", 0.5803, 0.3335, 0.8583], ["Ti", 0.5106, 0.2296, 0.8952], ["Ti", 0.4958, 0.4991, 0.8435], ["O", 0.8957, 0.8534, 0.9692], ["Ti", 0.8736, 0.9678, 0.5205], ["O", 0.1227, 0.638, 0.467], ["O", 0.1812, 0.936, 0.6052], ["O", 0.1807, 0.1171, 0.8754], ["O", 0.8887, 0.8341, 0.6516], ["O", 0.7762, 0.9237, 0.7884], ["O", 0.896, 0.1133, 0.4981], ["O", 0.5073, 0.6339, 0.4791], ["O", 0.4435, 0.8912, 0.9742], ["O", 0.4885, 0.8711, 0.8054], ["O", 0.3889, 0.3908, 0.8202], ["O", 0.3782, 0.3597, 0.4614], ["Ti", 0.3933, 0.4055, 0.9355], ["O", 0.8427, 0.6448, 0.7884], ["O", 0.3785, 0.3669, 0.9896], ["Ti", 0.1177, 0.8268, 0.8606], ["O", 0.8189, 0.0038, 0.8636], ["O", 0.3282, 0.6778, 0.6785], ["O", 0.9366, 0.4429, 0.7284], ["O", 0.0874, 0.1955, 0.5363], ["O", 0.7062, 0.9163, 0.936], ["O", 0.1479, 0.703, 0.7294], ["O", 0.6497, 0.5357, 0.862], ["O", 0.3967, 0.0635, 0.6107], ["O", 0.9352, 0.6677, 0.7094], ["O", 0.4272, 0.1043, 0.9285], ["Ti", 0.4507, 0.7767, 0.5078], ["Hf", 0.5521, 0.9865, 0.9373], ["Ti", 0.1002, 0.9039, 0.5607], ["O", 0.0232, 0.482, 0.916], ["O", 0.3849, 0.3647, 0.5547], ["Ti", 0.3131, 0.6835, 0.7375], ["O", 0.5662, 0.4203, 0.4971], ["O", 0.1375, 0.6886, 0.8835], ["O", 0.7814, 0.2132, 0.8385], ["O", 0.3186, 0.1748, 0.5005], ["Ti", 0.3321, 0.9435, 0.5876], ["O", 0.2232, 0.9948, 0.9373], ["Ti", 0.6382, 0.8772, 0.5472], ["O", 0.6089, 0.6923, 0.555], ["O", 0.4401, 0.6496, 0.8449], ["O", 0.3032, 0.1513, 0.6879], ["Ti", 0.873, 0.4451, 0.9188]]}, "definitions": "The barrier for holes is the channel's valence edge less the insulator's, and that for electrons is the insulator's conduction edge less the channel's. By our own rule, the glass's valence edge passes over one filled level for every 20 anions, which in oxides usually puts it 0.2 to 0.7 eV under the highest, and with nitrogen can put it further. Its conduction edge passes over up to as many empty levels that are spread over fewer than ten atoms.", "run_times": ["r²SCAN and HSE06 on the channel's crystal in our DFT code (8 atoms): 28 s on 16 vCPUs (AMD EPYC).", "melt, quench and vibrations of the glass with PET-MAD, 6 runs (105 atoms): 1,801 to 2,863 s each on 4 vCPUs (AMD EPYC).", "r²SCAN relaxation of the glass in our DFT code, 6 runs (105 atoms): 238 to 705 s each on 16 vCPUs (AMD EPYC, Intel Xeon).", "levels of the glass in our DFT code, once with HSE06 and twice with dielectric-dependent PBE0, 6 runs (105 atoms): 349 to 1,155 s each on 16 vCPUs (AMD EPYC, Intel Xeon).", "melt and quench of the insulator on the channel with PET-MAD, 10 runs (250 atoms): 639 to 1,597 s each on 16 vCPUs (AMD EPYC, Intel Xeon).", "r²SCAN relaxation of the stack in our DFT code, 10 runs (250 atoms): 276 to 652 s each on 16 vCPUs (AMD EPYC, Intel Xeon)."]}